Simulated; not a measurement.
{"formula": "CsRbPbF6", "space_group": "P312", "property": "orbital make-up of the electronic states", "method": {"name": "r²SCAN, with Löwdin's projections of the states", "program": "our DFT code", "known_error": "In our tests on 61 crystals, our DFT code and VASP agreed within 0.05 eV on a centre and 1 point on a share nine times in ten, but another choice of orbitals often changes a share by 10 to 60% of itself, and typically moves a centre by 0.1 eV, or by 0.3 for an early metal's d and 0.7 for a metal's p."}, "notes": ["Our DFT code projects the states on free atoms' orbitals, made orthogonal by Löwdin's method, and our own script averages over energy, so counts and shares are approximate.", "A shell's centre is the mean energy of the middle 80% of its filled states, over all its element's atoms, and its marks are the means around their 10% and 90% points. Its count includes its share of the bonds, so a formally empty shell has one too.", "What a shell has below the lowest energy that is counted, as in the 2s bands of N, O and F, is left out, so its count can be short.", "Energies are from the valence-band top, and states are counted down to −12 eV, or −17 for Cs 5p, Rb 4p and Pb 6s. A shell may have gaps between its marks, so its centre is a mean and needn't be a level. Weight in a distant band can pull a mark far out, and the centre too.", "The shares of the highest filled and the lowest empty state are means over any states that are degenerate with them. Those within 0.3 eV can differ, since a flatter band nearby can outweigh that state.", "The rest of the states lies in shells that aren't named, such as most elements' outer s, or in no orbital, as between the atoms. Most metals' empty p shells aren't projected on, so their neighbours' counts and shares take in part of that weight.", "The empty d shell of Cs isn't projected on, so the other atoms' shares take in part of that weight.", "These states are calculated without spin–orbit coupling, which would split Cs 5p, Pb 6p and Rb 4p.", "The remaining notes are on the crystal's structure and ground state.", "The gap of a halide in r²SCAN is typically 25 to 35% too narrow, by our tests."], "values": {"filled_shells": {"Cs 5p": {"electrons_per_atom": 6.0, "centre_eV": -3.9, "lower_mark_eV": -4.0, "upper_mark_eV": -3.1}, "Rb 4p": {"electrons_per_atom": 6.0, "centre_eV": -6.35, "lower_mark_eV": -6.4, "upper_mark_eV": -6.2}, "Pb 6s": {"electrons_per_atom": 0.8, "centre_eV": -5.36, "lower_mark_eV": -5.4, "upper_mark_eV": -5.1}, "Pb 6p": {"electrons_per_atom": 0.7, "centre_eV": -2.06, "lower_mark_eV": -2.3, "upper_mark_eV": -1.4}, "F 2p": {"electrons_per_atom": 5.6, "centre_eV": -0.66, "lower_mark_eV": -2.5, "upper_mark_eV": -0.1}}, "shares_within_0.3_eV_of_the_valence_band_top_percent": {"F 2p": 97, "the rest": 3}, "shares_within_0.3_eV_of_the_conduction_band_bottom_percent": {"Pb 6s": 42, "F 2p": 40, "the rest": 18}, "shares_of_the_highest_filled_state_percent": {"F 2p": 94, "the rest": 6}, "shares_of_the_lowest_empty_state_percent": {"F 2p": 35, "Pb 6s": 35, "the rest": 30}}, "structure": {"cell": {"a": 6.724, "c": 5.626}, "sites": [["Cs", "1a", 0, 0, 0], ["Rb", "1d", "1/3", "2/3", 0.5], ["Pb", "1f", "2/3", "1/3", 0.5], ["F", "6l", 0.4098, 0.0753, 0.7053]], "relaxed_in": "r²SCAN", "starting_structure": "a calculated one from the Alexandria database"}, "ground_state": {"method": "r²SCAN", "program": "our DFT code", "energy_above_hull_meV_per_atom": 53, "magnetic_order": "none"}, "notes_on_the_results": {"notes": ["The highest energy at which Cs 5p holds most of the states is −3.66 eV, and the next band begins 1.45 eV above that. The highest energy at which Rb 4p holds most of the states is −6.31 eV, and the next band begins 0.90 eV above that."]}, "run_times": {"this_property": ["Our DFT code, r²SCAN single point with density of states (9 atoms, 5×5×5 k-mesh, 10×10×10 k-mesh for the density of states): 27 s on 16 vCPUs (Intel Xeon)."]}}